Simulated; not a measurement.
{"formula": "Sr3Al2N4", "space_group": "Pnna", "property": "lattice thermal conductivity", "of": {"temperature_K": 300}, "method": {"name": "the phonons' Boltzmann equation with three-phonon, four-phonon and isotope scattering, and wave-like tunnelling between branches, on forces from r²SCAN", "program": "The DFT code, phono3py 4.13 and FourPhonon 1.3, with our own scripts for the force constants", "known_error": "In our test of r²SCAN near 300 K on 44 crystals that are bonded in three dimensions, it lay typically 13% above single crystals' measured values and 50% above polycrystals', and one in ten was off by a factor of 2."}, "notes": ["The crystal is taken as perfectly ordered, and any mixing of its elements on one kind of site, as in a solid solution, would usually lower the conductivity, and greatly if their masses differ widely.", "The conductivity is a mean over directions, for the perfect lattice as it is at 0 K, whether or not that survives to this temperature.", "The force constants were fitted to the forces in 40 randomly displaced supercells, with Born charges found by perturbation theory with r²SCAN.", "The strongest bonds set the cubic forces' share, which says little of a loosely held atom.", "The carriers' medians are weighted by the heat that each mode carries, and that of the free path needn't be the product of the other two. These medians follow whichever modes still carry the heat, so more scattering can raise them.", "The carriers' speed along a direction is only its part that way, and the figures that name no direction are of the mean.", "Branches are counted from the lowest at each wavevector.", "The phonons' mesh has 175 wavevectors, and a listed mode's share of the heat is that of all its equivalent wavevectors together. The modes nearest Γ also stand for the longer waves that the mesh misses, so their shares, and those of the lowest frequencies, depend on the mesh.", "Tunnelling between branches is in the conductivity, and is left out of the shares of the heat and of the medians.", "The grains' walls are taken to scatter every phonon. The values by axis within one grain have the bulk crystal's tunnelling.", "An element's sites are numbered in the order in which the structure lists them.", "Wavevectors q are in the reciprocal axes of the conventional cell.", "The remaining notes are on the crystal's structure and ground state.", "The gap in r²SCAN is typically 20 to 30% too narrow, by our tests."], "caution": "The crystal's structure or ground state is in some doubt; see the notes after the results.", "values": {"conductivity_W_per_m_K": 3.7, "conductivity_by_axis_W_per_m_K": {"a": 2.8, "b": 5.8, "c": 2.6}, "isotopically_pure_conductivity_W_per_m_K": 3.8, "conductivity_in_100_nm_grains_W_per_m_K": 3.0, "conductivity_by_axis_within_one_100_nm_grain_W_per_m_K": {"a": 2.0, "b": 5.1, "c": 1.9}, "frequency_below_which_heat_is_carried_in_100_nm_grains_cm-1": {"50%": 108, "90%": 438}, "percent_of_heat_by_the_lowest_three_branches_in_100_nm_grains": 30, "lattice_thermal_diffusivity_mm2_per_s": 1.8, "isochoric_heat_capacity_MJ_per_m3_K": 2.05, "heat_carriers": {"median_free_path_nm": 9.9, "median_speed_km_per_s": 3.0, "median_lifetime_ps": 4.7, "percent_of_heat_capacity_that_carries_half_the_heat": 1.7}, "heat_carriers_along_the_best_direction": {"median_speed_km_per_s": 2.8, "median_lifetime_ps": 1.3, "percent_of_heat_capacity_that_carries_half_the_heat": 2.4}, "heat_carriers_along_the_worst_direction": {"median_speed_km_per_s": 2.3, "median_lifetime_ps": 9.8, "percent_of_heat_capacity_that_carries_half_the_heat": 0.24}, "frequency_below_which_heat_is_carried_cm-1": {"50%": 70, "90%": 410}, "percent_of_heat_by_frequency_cm-1": {"0 to 50": 32, "50 to 100": 27, "100 to 150": 7, "150 to 200": 4, "200 to 250": 4, "250 to 300": 7, "300 to 350": 8, "350 to 400": 1, "400 to 450": 3, "450 to 500": 5, "over 500": 3}, "percent_of_heat_by_branch": {"1": 15, "2": 15, "3": 9, "4": 9, "5": 3, "6": 1, "7 to 108": 48}, "modes_that_carry_the_most_heat": [{"branch": 4, "at": "q = (1/7, 0, 0)", "equivalent_wavevectors": 2, "frequency_cm-1": 52, "speed_km_per_s": 6.2, "lifetime_ps": 20, "percent_of_heat": 4.3}, {"branch": 3, "at": "q = (0, 0, 1/5)", "equivalent_wavevectors": 2, "frequency_cm-1": 41, "speed_km_per_s": 5.8, "lifetime_ps": 22, "percent_of_heat": 3.4}, {"branch": 3, "at": "q = (0, 1/5, 0)", "equivalent_wavevectors": 2, "frequency_cm-1": 45, "speed_km_per_s": 6.2, "lifetime_ps": 14, "percent_of_heat": 2.4}, {"branch": 2, "at": "q = (0, 0, 1/5)", "equivalent_wavevectors": 2, "frequency_cm-1": 23, "speed_km_per_s": 3.2, "lifetime_ps": 48, "percent_of_heat": 2.2}, {"branch": 1, "at": "q = (1/7, 1/5, 1/5)", "equivalent_wavevectors": 8, "frequency_cm-1": 40, "speed_km_per_s": 3.0, "lifetime_ps": 15, "percent_of_heat": 2.1}, {"branch": 2, "at": "q = (1/7, 0, 1/5)", "equivalent_wavevectors": 4, "frequency_cm-1": 36, "speed_km_per_s": 3.3, "lifetime_ps": 21, "percent_of_heat": 2.0}, {"branch": 2, "at": "q = (1/7, 0, 0)", "equivalent_wavevectors": 2, "frequency_cm-1": 27, "speed_km_per_s": 3.2, "lifetime_ps": 31, "percent_of_heat": 1.9}, {"branch": 2, "at": "q = (0, 1/5, 1/5)", "equivalent_wavevectors": 4, "frequency_cm-1": 38, "speed_km_per_s": 3.6, "lifetime_ps": 18, "percent_of_heat": 1.8}], "heat_capacity_weighted_anharmonic_linewidth_percent_of_frequency": 1.8, "cubic_forces_at_classical_thermal_displacements_percent_of_harmonic": 14, "four_phonon_percent_of_heat_carrying_phonons_scattering": 6, "tunnelling_percent_of_conductivity": 15}, "structure": {"cell": {"a": 5.908, "b": 9.981, "c": 9.565}, "sites": [["Sr", "4c", 0.25, 0, 0.0949], ["Sr", "8e", 0.1167, 0.1551, 0.4151], ["Al", "4c", 0.25, 0, 0.77], ["Al", "4d", 0.6697, 0.25, 0.25], ["N", "8e", 0.0205, 0.0973, 0.6703], ["N", "8e", 0.132, 0.646, 0.6283]], "relaxed_in": "r²SCAN", "starting_structure": "a calculated one from the Materials Project"}, "ground_state": {"method": "r²SCAN", "program": "dft", "energy_above_hull_meV_per_atom": 0, "magnetic_order": "none"}, "notes_on_the_results": {"notes": ["The conductivity would be 5% higher without four-phonon scattering, and unchanged in the relaxation-time approximation.", "Our own correction for the longest sound waves, which phono3py's mesh samples poorly, gives 12% of the conductivity.", "Tunnelling isn't calculated again for the mean values without four-phonon scattering, with one isotope of each element and in grains, but is held at 0.56 W/(m K).", "By the fitted force constants, the lowest optical mode at Γ is 40 cm⁻¹, with 88% of its kinetic energy on Sr (67% on Sr2 and 21% on Sr1); and the lowest mode of the waves that double the cell, at q = (0, 0, 1/2), is 38 cm⁻¹, moving the atoms mostly along b, with 83% of its kinetic energy on Sr (51% on Sr2 and 32% on Sr1). Under 40 cm⁻¹ the fit can be off by tens of cm⁻¹, and can hide a weak instability.", "A separate calculation of its harmonic spectrum, by frozen waves, found no imaginary mode at its own wavevectors.", "The remaining notes are on the crystal's structure and ground state.", "Learned potentials relaxed some other structures of this formula and put them higher, and DFT didn't calculate them, so one may still be lower."]}, "run_times": {"this_property": ["Drawing of randomly displaced supercells: 2 s on 4 vCPUs (AMD EPYC).", "r²SCAN single point, 44 runs: from 15 s (108 atoms, 3 k-points) to 57 s (180 atoms, 4 k-points) on 16 vCPUs, summing to 21 min.", "r²SCAN DFPT permittivity and Born charges with their ground state (36 atoms, 24 k-points, further k-points of its own for the field's response): 50 s on 16 vCPUs (AMD EPYC).", "phono3py and FourPhonon, phonon Boltzmann transport with three-phonon scattering and randomly sampled four-phonon processes, after a fit of force constants to given forces (36 atoms, 175 three-phonon q-points): 7.3 min on 16 vCPUs (AMD EPYC).", "Together these used 7.7 vCPU-hours."]}}